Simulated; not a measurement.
{"property": "segregation of a dopant, solute or vacancy to a planar fault", "host": "Ru", "host_structure": "hcp", "fault": "I2 stacking fault on (0 0 0 1)", "guest": "S on a site of Ru", "series": ["Guests on sites of Ru at the I2 stacking fault on (0 0 0 1) in hcp Ru"], "definition": "A segregation energy is that of the cell with the guest at a site, less that with it at the reference, 11.8 Å from the fault's middle. A negative one means that the fault binds the guest.", "method": "r²SCAN, with plane waves and PAW, in a fixed periodic cell of 144 sites, in which the faults lie 26 Å apart and the guest 9.4 Å from its images. The learned potential PET-MAD, which knows no charge, relaxed 15 starts, with the guest or its neighbours pushed off each site. r²SCAN relaxed every atom, from each ideal site and from a form off it, keeping each start's symmetry. The plane waves faded out smoothly about a cutoff of 450 eV, with Gaussian smearing of 0.2 eV, and energies are taken to zero width. It was relaxed on 4×4×1 k-points, and its energy is on 7×7×2. The DFT code's search for lower electronic states ran on each final structure, on the coarser mesh, and included magnetic ones. PBEsol and RPBE repeated the main sites as single points on r²SCAN's structures, at 360 and 360 eV. The structures were scaled by 0.996 for PBEsol and 1.011 for RPBE, which brings the pure host to that functional's own volume. There is no spin–orbit coupling, and no vibration or temperature. Neighbours are listed out to 3.22 Å, or to 1.22 times the nearest one's distance if that is more. As the guest left the centre of a far site, it was also pushed that way at each site where it had stayed at the centre, and the opposite way to its move at every site, and relaxed again.", "known_errors": "No segregation energy has been checked directly. The changes that they imply in an intrinsic fault's energy missed their check against four measured alloys of Cu and Ag, with 5 to 10% of solute: all fell, as measured, but the median error was 75% (8 mJ/m²), and the three of Cu fell too far. Wider or longer cells, or denser k-meshes, moved the energies of ten substitutional solutes in nonmagnetic elemental metals by 0.005 eV (5%) on average, and at most by 0.02. Larger cells weren't tried in compounds. A search with three times the starts and no symmetry changed one of 13 cases drawn at random, none of them an interstitial, by over 0.01 eV. That was Ni in TiN, by 0.06, which can leave its site in several directions. A metal's expansion is an estimate, corrected by the finer mesh's stress and a guessed stiffness, and can differ by 0.05 Å from its relaxed structure's.", "doubts": ["Some of these results are doubtful; see the notes after them."], "segregation_energy_on_the_site_nearest_the_fault's_middle_eV": {"r2SCAN": -0.65, "PBEsol": -0.557, "RPBE": -0.569}, "sites": [{"height_ang": -1.11, "segregation_energy_eV": {"r2SCAN": -0.65, "PBEsol": -0.557, "RPBE": -0.569}, "r2SCAN": {"without_the_guest": {"stacking": "cubic", "neighbours_ang": "3 Ru at 2.643, 6 Ru at 2.704, 3 Ru at 2.720", "bader_charge_e": -0.01}, "neighbours_ang": "2 Ru at 2.346, 1 Ru at 2.444, 1 Ru at 2.478, 1 Ru at 2.576, 1 Ru at 2.848, 1 Ru at 2.857, 1 Ru at 2.967, 1 Ru at 3.006, 1 Ru at 3.026", "move_off_the_site_ang": 0.58, "bader_charge_e": -0.58, "segregation_on_the_coarser_mesh_eV": -0.592}}, {"height_ang": -3.25, "segregation_energy_eV": {"r2SCAN": -0.246, "PBEsol": -0.225, "RPBE": -0.222}, "r2SCAN": {"without_the_guest": {"stacking": "hexagonal", "neighbours_ang": "3 Ru at 2.627, 3 Ru at 2.643, 6 Ru at 2.704", "bader_charge_e": 0.01}, "neighbours_ang": "2 Ru at 2.381, 2 Ru at 2.392, 3 Ru at 2.793, 2 Ru at 2.796, 2 Ru at 3.110, 1 Ru at 3.144", "move_off_the_site_ang": 0.51, "bader_charge_e": -0.55, "segregation_on_the_coarser_mesh_eV": -0.224}}, {"height_ang": -5.36, "segregation_energy_eV": {"r2SCAN": 0.008}, "r2SCAN": {"without_the_guest": {"stacking": "hexagonal", "neighbours_ang": "3 Ru at 2.627, 3 Ru at 2.648, 6 Ru at 2.704", "bader_charge_e": 0.0}, "neighbours_ang": "2 Ru at 2.325, 2 Ru at 2.478, 1 Ru at 2.562, 1 Ru at 2.794, 1 Ru at 2.799, 2 Ru at 2.881, 2 Ru at 3.046, 1 Ru at 3.149", "move_off_the_site_ang": 0.48, "bader_charge_e": -0.55, "segregation_on_the_coarser_mesh_eV": 0.024}}, {"height_ang": -9.63, "segregation_energy_eV": {"r2SCAN": -0.015}, "r2SCAN": {"without_the_guest": {"stacking": "hexagonal", "neighbours_ang": "6 Ru at 2.643, 6 Ru at 2.704", "bader_charge_e": 0.0}, "neighbours_ang": "2 Ru at 2.351, 2 Ru at 2.516, 2 Ru at 2.563, 2 Ru at 2.808, 1 Ru at 2.960, 1 Ru at 3.002, 2 Ru at 3.156", "move_off_the_site_ang": 0.49, "bader_charge_e": -0.56, "segregation_on_the_coarser_mesh_eV": -0.021}}, {"height_ang": -11.76, "role": "the reference", "stands_at_eV": 0.0, "r2SCAN": {"without_the_guest": {"stacking": "hexagonal", "neighbours_ang": "6 Ru at 2.641, 6 Ru at 2.704", "bader_charge_e": 0.0}, "neighbours_ang": "2 Ru at 2.383, 2 Ru at 2.395, 1 Ru at 2.739, 2 Ru at 2.758, 2 Ru at 2.803, 3 Ru at 3.117", "move_off_the_site_ang": 0.49, "bader_charge_e": -0.56}}], "change_in_the_fault's_energy_for_each_percent_of_those_sites_mJ_per_m2": {"about": "It's an estimate for dilute guests spread at random, with no segregation. One part sums the energies on the 6 atomic planes of Ru nearest the fault, and is uncertain by about 2.3, from the reference alone. The other is from the fault's own stress, as each per cent changes the lattice by +0.039%, taken as alike along all axes.", "r2SCAN": -43.6, "its_parts": {"from_the_sites": -45.0}}, "relaxation_volume_at_the_reference_from_the_cell's_pressure_r2SCAN_ang3": 1.6, "clean_fault_r2SCAN": {"energy_mJ_per_m2": 661, "expansion_along_the_normal_ang": 0.08, "volume_for_each_site_ang3": 13.54}, "perfect_crystal_r2SCAN": {"space_group": "P6_3/mmc (194)", "unstrained_cell_to_which_the_indices_refer": {"a_ang": 2.704, "b_ang": 2.704, "c_ang": 4.263, "alpha": 90.0, "beta": 90.0, "gamma": 120.0}, "bulk_modulus_at_fixed_shape_and_sites_GPa": 338}, "structures_r2SCAN": {"about": "The atoms are those nearest the guest, in Å from it, with z along the fault's normal.", "cell_ang": [[8.113, -4.684, 0.0], [0.0, 9.368, 0.0], [-1.352, -0.781, 25.654]], "at_a_height_of_-1.11_ang": ["S 0.000 0.000 0.000", "Ru 2.319 0.280 -0.216", "Ru 0.928 -2.143 -0.218", "Ru -0.463 -1.301 2.017", "Ru 0.921 1.091 2.024", "Ru 0.886 -0.497 -2.367", "Ru -1.878 -2.131 -0.219", "Ru 0.910 2.700 -0.219", "Ru -1.857 1.098 2.038", "Ru -1.804 -0.483 -2.356", "Ru -0.468 1.835 -2.360", "Ru -3.235 0.273 -0.216", "Ru -1.846 2.676 -0.216", "Ru 2.266 -1.281 2.018", "Ru -0.460 -2.828 -2.357", "Ru 2.234 1.840 -2.357", "Ru -3.139 -1.263 1.990", "Ru -0.453 3.389 1.990", "Ru 3.602 -2.071 -0.224", "Ru 0.894 -3.617 2.014", "Ru 3.601 1.074 2.014", "Ru 0.896 -0.501 4.148", "Ru 2.254 -2.849 -2.362", "Ru -3.149 1.836 -2.345", "Ru 3.610 -0.498 -2.362", "Ru 3.587 2.618 -0.231", "Ru -1.787 -3.602 2.011", "Ru -0.457 0.281 -4.467", "Ru -1.808 -0.500 4.142", "Ru -0.457 1.840 4.143"], "at_the_reference": ["S 0.000 0.000 0.000", "Ru 0.370 -1.377 1.909", "Ru -1.008 1.009 1.909", "Ru -1.007 -2.159 -0.243", "Ru -2.374 0.207 -0.243", "Ru 1.719 0.993 1.888", "Ru 0.383 -1.335 -2.383", "Ru -0.965 0.999 -2.383", "Ru 1.769 -2.161 -0.244", "Ru -0.987 2.612 -0.244", "Ru 1.726 0.997 -2.395", "Ru 1.737 2.576 -0.249", "Ru 3.099 0.216 -0.249", "Ru -2.346 -1.354 1.906", "Ru -2.330 -1.345 -2.383", "Ru 3.075 -1.345 1.888", "Ru 0.372 3.336 1.888", "Ru 0.369 0.213 4.015", "Ru 3.070 -1.341 -2.370", "Ru 0.374 3.329 -2.370", "Ru -3.685 -2.127 -0.243", "Ru -0.992 -3.702 1.899", "Ru -3.701 0.992 1.899", "Ru 0.371 -4.461 -0.242", "Ru -3.677 2.552 -0.242", "Ru 1.712 -3.692 1.900", "Ru -2.341 3.329 1.900", "Ru 0.374 0.216 -4.483", "Ru -0.989 -3.698 -2.375", "Ru -3.697 0.992 -2.375"]}, "notes_on_the_results": {"doubts": ["The guest lies 0.49 Å off its site at the reference, and not every direction was tried at each site. "]}, "run_times": ["r²SCAN relaxation of the perfect crystal, in the DFT code (2 atoms): 19 s on 8 vCPUs (AMD EPYC).", "r²SCAN relaxation of a fault, with single points of it and of the perfect crystal, in the DFT code (12 atoms): 246 s on 16 vCPUs (AMD EPYC).", "a search of a guest's sites and forms on the learned potential PET-MAD (144 atoms): 62 s on 16 vCPUs (Intel Xeon).", "r²SCAN runs of the wide cell without a guest, in the DFT code, 2 runs (144 atoms): 125 to 395 s each on 16 vCPUs (AMD EPYC).", "r²SCAN relaxation and single point of a guest at one site, in the DFT code, 9 runs (144 atoms): 2,092 to 4,224 s each on 16 vCPUs (AMD EPYC, Intel Xeon 6975P-C).", "r²SCAN relaxation and single point of a guest at one site, in the DFT code, 4 runs (144 atoms): 1,431 to 1,816 s each on 32 vCPUs (AMD EPYC).", "r²SCAN relaxation and single point of a guest at one site, in the DFT code, 2 runs (144 atoms): 73 to 78 s each on one H100.", "PBEsol search for the perfect crystal's volume, in the DFT code (2 atoms): 7 s on 8 vCPUs (AMD EPYC).", "PBEsol single points on r²SCAN's structures, in the DFT code, 3 runs (144 atoms): 819 to 1,098 s each on 16 vCPUs (AMD EPYC, Intel Xeon 6975P-C).", "RPBE search for the perfect crystal's volume, in the DFT code (2 atoms): 9 s on 8 vCPUs (AMD EPYC).", "RPBE single points on r²SCAN's structures, in the DFT code, 3 runs (144 atoms): 833 to 1,325 s each on 16 vCPUs (AMD EPYC, Intel Xeon 6975P-C)."]}